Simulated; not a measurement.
{"formula": "LaMg3Cu", "space_group": "P2_1/m", "property": "relaxed structure and formation energy", "method": {"name": "r²SCAN", "program": "dft", "known_error": "On alloys and other crystals with few anions or none in our tests, it missed measured formation enthalpies by 0.05 eV per atom and volumes by 1.5% on average. Its competing phases and elements may have used any of our builds. Put on one zero, their energies agreed within 0.13 meV per atom in nine of ten, but about one magnetic run in fifty ended in another state."}, "notes": ["A learned potential took the relaxation's first steps, and DFT finished it. No distortion of lower symmetry was looked for, except any that an order of spins or orbitals brings, so the crystal may be unstable against one.", "The hull is built from a list of measured and predicted phases of these elements, in the same method. Most of those were relaxed by a learned potential and then loosely by DFT, which in a few left the potential's cell as it was.", "In our tests the cohesive energies of 22 transition metals missed by 0.4 eV per atom on average, and a compound carries its elements' errors in proportion.", "The states at the Fermi level are averaged over about 0.1 eV.", "A label such as Mg1 counts that element's sites, in the structure's order.", "The formation energy is relative to double hcp La, hcp Mg and fcc Cu.", "Our list of phases has no other structure of this formula, so none was compared."], "structure": {"cell": {"a": 5.688, "b": 5.953, "c": 7.496, "beta": 111.8}, "sites": [["La", "2e", 0.0883, 0.25, 0.3782], ["Mg", "2e", 0.0447, 0.25, 0.8872], ["Mg", "4f", 0.4841, 0.5049, 0.1989], ["Cu", "2e", 0.6638, 0.25, 0.5367]], "relaxed_in": "r²SCAN", "before_relaxation": {"source": "a calculated one from the Alexandria database", "space_group": "P2_1/m", "cell": {"a": 5.674, "b": 5.99, "c": 7.519, "beta": 111.51}, "sites": [["La", "2e", 0.0913, 0.25, 0.378], ["Mg", "2e", 0.0479, 0.25, 0.888], ["Mg", "4f", 0.4885, 0.5051, 0.2012], ["Cu", "2e", 0.6672, 0.25, 0.5378]]}}, "values": {"formation_energy_eV_per_atom": -0.1, "energy_above_hull_meV_per_atom": 51, "cohesive_energy_eV_per_atom": 2.69, "band_gap_eV": 0.0, "states_at_fermi_level_per_eV_per_atom": 0.52, "unenhanced_sommerfeld_coefficient_mJ_per_K2_per_mol_of_atoms": 1.23, "density_g_per_cm3": 3.88, "volume_Å3_per_atom": 23.56, "magnetic_order": "none", "dimensions_of_bonding": 3, "is_polar": false, "nearest_neighbours_Å": {"Mg–Cu": 2.71, "La–Cu": 3.04}, "neighbours": {"La": "4 Cu (1 at 3.04, 1 at 3.06 and 2 at 3.25 Å), 9 Mg at 3.38 to 3.60 Å and 2 La at 3.82 Å", "Mg1": "1 Cu at 2.71 Å, 8 Mg at 3.11 to 3.55 Å and 3 La (2 at 3.50 and 1 at 3.60 Å)", "Mg2": "2 Cu at 2.80 and 2.83 Å, 6 Mg at 2.92 to 3.32 Å and 3 La (1 at 3.38, 1 at 3.52 and 1 at 3.53 Å)", "Cu": "5 Mg (1 at 2.71, 2 at 2.80 and 2 at 2.83 Å) and 4 La (1 at 3.04, 1 at 3.06 and 2 at 3.25 Å)"}, "shortest_distances_of_other_pairs_Å": {"Cu–Cu": 3.45}, "lowest_mixture_of_other_formulas": [{"formula": "LaMg3", "space_group": "Fm-3m", "share_of_atoms": 0.533, "formation_energy_eV_per_atom": -0.152, "structure_is_from": "the Materials Project"}, {"formula": "LaMg2Cu", "space_group": "Cmcm", "share_of_atoms": 0.267, "formation_energy_eV_per_atom": -0.171, "structure_is_from": "OQMD"}, {"formula": "MgCu2", "space_group": "Fd-3m", "share_of_atoms": 0.2, "formation_energy_eV_per_atom": -0.126, "structure_is_from": "the Materials Project"}], "energy_above_that_mixture_meV_per_atom": 51}, "notes_on_the_results": {"notes": ["No lower state came from starting with parallel or opposed spins."]}, "run_times": {"relaxation_and_ground_state": ["The learned potential PET-MAD, first guess at the structure, which DFT may not use (10 atoms): 14 s on 4 vCPUs (AMD EPYC).", "r²SCAN single point, 4 runs (10 atoms): from 13 s (144 k-points, light settings) to 21 s (48 k-points, spin-polarised) on 4 vCPUs (AMD EPYC), summing to 63 s.", "r²SCAN single point, 9 runs: from 8 s (10 atoms, 150 k-points, spin-polarised, light settings) to 25 s (20 atoms, 72 k-points, spin-polarised, light settings) on 16 vCPUs (AMD EPYC), summing to 2.0 min.", "r²SCAN relaxation, 2 runs (10 atoms): 17 s (392 k-points, 4 steps) and 18 s (162 k-points, 6 steps) on 16 vCPUs.", "r²SCAN single point with band energies (10 atoms, 192 k-points, bands at 292 k-points): 16 s on 16 vCPUs (AMD EPYC).", "Together these used 51 vCPU-minutes."]}}